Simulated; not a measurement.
{"material": "amorphous Fe₆₅B₂₂P₁₃", "nominal_atomic_percent": {"B": 22.0, "Fe": 65.0, "P": 13.0}, "how_its_cells_were_made": "The learned potential PET-OMat-S 1.0 cooled 4 melts of about 100 atoms (starting temperature 2300 to 2400 K) at 63 to 67 K/ps, with its pressure corrected to DFT's, to 45% of their starting temperature, and then to 300 K in a few ps. VASP, in r²SCAN at one k-point, with collinear spin from a ferromagnetic start, then relaxed each glass's atoms and volume at 0 K. So fast a quench leaves more disorder than a real glass has, and the composition may really crystallise or unmix.", "cell": "Number 3 of 4. One cell's values scatter about the glass's.", "atoms_in_the_cell": {"B": 21, "Fe": 63, "P": 13}, "structure": {"method": "A learned potential's quench, relaxed in r²SCAN by VASP.", "cubic_cell_side_angstrom": 10.044, "positions_angstrom": {"B": [[0.9, 8.64, 8.08], [2.4, 0.78, 5.68], [2.59, 7.16, 5.45], [2.04, 7.25, 7.91], [7.77, 9.19, 6.26], [2.39, 6.67, 1.22], [0.37, 10.0, 1.86], [5.04, 0.22, 6.12], [0.93, 9.82, 5.34], [4.54, 9.09, 7.4], [1.28, 4.4, 4.9], [4.3, 7.01, 4.88], [1.57, 8.35, 4.83], [6.22, 6.33, 7.15], [6.29, 8.26, 0.74], [9.69, 8.57, 0.95], [0.93, 1.41, 4.92], [9.53, 5.19, 9.86], [7.69, 1.23, 9.04], [9.61, 1.73, 8.9], [9.45, 8.37, 8.91]], "Fe": [[0.08, 8.52, 3.32], [3.85, 9.01, 4.99], [3.6, 6.2, 9.29], [7.51, 5.25, 8.52], [8.24, 3.23, 9.72], [9.64, 4.23, 3.48], [1.87, 5.12, 2.84], [6.15, 9.87, 2.06], [3.16, 8.66, 8.98], [6.43, 1.92, 0.82], [1.91, 2.78, 3.65], [5.94, 8.06, 6.01], [2.0, 5.5, 6.86], [8.29, 2.33, 7.24], [0.27, 3.55, 1.15], [3.7, 1.08, 7.52], [5.74, 5.55, 5.18], [2.35, 9.02, 6.76], [4.08, 2.84, 9.89], [0.62, 10.01, 9.66], [1.98, 8.81, 1.39], [8.88, 0.6, 5.33], [9.83, 1.53, 3.15], [5.55, 7.59, 3.26], [0.79, 1.1, 7.11], [6.04, 2.42, 8.34], [8.88, 1.05, 0.86], [8.08, 5.08, 1.51], [6.5, 10.04, 4.69], [0.66, 6.43, 4.64], [2.74, 7.39, 3.24], [6.06, 6.25, 0.76], [3.99, 1.45, 1.98], [4.23, 7.92, 1.03], [6.26, 2.12, 5.77], [7.79, 7.73, 7.67], [3.23, 5.2, 4.84], [5.69, 7.7, 8.78], [4.31, 3.63, 3.34], [7.99, 8.08, 4.56], [1.08, 7.37, 9.77], [0.12, 3.79, 8.3], [1.71, 4.97, 0.02], [4.91, 4.75, 7.66], [8.41, 6.98, 9.99], [2.04, 0.17, 3.51], [9.98, 6.38, 8.02], [1.64, 1.47, 1.42], [6.48, 0.11, 7.55], [9.83, 8.35, 6.26], [6.98, 3.59, 3.54], [4.06, 1.51, 4.78], [5.29, 0.05, 9.67], [8.02, 6.14, 5.95], [8.92, 10.02, 7.83], [7.93, 7.92, 2.03], [9.89, 2.94, 5.52], [3.99, 7.01, 6.98], [2.28, 2.92, 6.22], [7.71, 9.31, 9.79], [0.23, 6.45, 1.71], [1.66, 2.21, 9.09], [3.99, 5.39, 1.53]], "P": [[5.91, 5.31, 2.82], [3.05, 0.65, 9.9], [5.97, 4.2, 9.85], [8.74, 6.35, 3.42], [2.77, 3.95, 8.29], [9.9, 4.98, 6.29], [5.84, 1.76, 3.32], [8.34, 2.86, 2.05], [2.71, 3.44, 1.58], [4.46, 3.51, 5.75], [8.18, 9.94, 3.14], [3.99, 9.35, 2.75], [7.79, 3.87, 5.55]]}}, "density": {"method": "The volume that VASP's r²SCAN gave after the learned potential's quench.", "known_error": "Against 31 measured amorphous metals it was 3% high on average, and its root-mean-square error in a change was 9%.", "g_per_cm3": 6.8}}